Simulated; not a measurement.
{"formula": "Ti4SiN2", "space_group": "Cmcm", "property": "surface energy and work function", "of": {"face": "(1 3 0)", "termination": "Si, with Ti at 0.16 Å beneath it as cut"}, "method": {"name": "r²SCAN on a slab", "program": "dft", "known_error": "In our r²SCAN tests, work functions were 0.2 eV too low on average and up to 0.7 (37 faces of 16 crystals), and five elements' mean surface energies within 21% of measurement; compounds' are untested."}, "notes": ["The surface stress is rough: in our test on one face of a metal, it went from 0.8 to 1.9 N/m with the mesh and the thickness.", "The slab is bare and stoichiometric. A learned potential (PET-OMat) chose its cut and starting positions, from which r²SCAN relaxed it. A reconstruction may have been missed, and no other thickness was tried."], "structure": {"cell": {"a": 3.149, "b": 10.136, "c": 10.596}, "sites": [["Ti", "4a", 0, 0, 0], ["Ti", "4c", 0, 0.4185, 0.25], ["Ti", "8f", 0, 0.2629, 0.6061], ["Si", "4c", 0, 0.1081, 0.25], ["N", "8f", 0, 0.3652, 0.0615]], "relaxed_in": "r²SCAN", "starting_structure": "a calculated one from the Alexandria database", "slab": {"atoms": 70, "thickness_A": 11.5, "surface_cell": {"a": 6.93, "b": 10.6, "gamma": 90.0}}}, "values": {"surface_energy_J_per_m2": 1.69, "work_function_eV": 3.83, "tensile_surface_stress_averaged_over_directions_N_per_m": 3.0, "outer_atoms_move_out_from_slab_middle_A": {"Si": 0.2}}, "ground_state": {"method": "r²SCAN", "program": "dft", "energy_above_hull_meV_per_atom": 49, "magnetic_order": "none"}, "notes_on_the_results": {"notes": ["The cut breaks 35.4 Ti–Ti (2.76 to 3.19 Å), 10.9 Ti–N (2.09 to 2.18 Å) and 8.2 Ti–Si (2.48 to 2.55 Å) bonds per nm², for the two new faces together."]}, "run_times": {"this_property": ["The learned potential PET-OMat, first guess at the structure, which DFT may not use (14 atoms): 8 s on 4 vCPUs (AMD EPYC).", "The learned potential PET-OMat, screening and relaxations of candidate slabs, 3 runs (at most 112 atoms): from 28 s (1 face) to 6.3 min (14 faces) on 16 vCPUs (AMD EPYC), summing to 7.3 min.", "r²SCAN relaxation in a fixed cell (70 atoms, 24 k-points, cell with vacuum, 6 steps): 5 s on one H100 GPU.", "r²SCAN single point (70 atoms, 48 k-points, cell with vacuum): 5 s on one H100 GPU.", "r²SCAN single point (14 atoms, 1,392 k-points): 50 s on 4 vCPUs (AMD EPYC 9R45).", "r²SCAN relaxation in a fixed cell (98 atoms, 16 k-points, cell with vacuum, 5 steps): 49 s on 16 vCPUs (AMD EPYC).", "r²SCAN relaxation in a fixed cell (14 atoms, 84 k-points, cell with vacuum, 6 steps): 2.1 min on 4 vCPUs (Intel Xeon Platinum 8488C).", "r²SCAN single point, 2 runs: 37 s (14 atoms, 1,512 k-points) and 1.8 min (98 atoms, 36 k-points, cell with vacuum) on 16 vCPUs.", "r²SCAN single point, 2 runs (14 atoms): 76 s (1,386 k-points) and 2.8 min (198 k-points, cell with vacuum) on 4 vCPUs (Intel Xeon).", "Together these used 3.3 vCPU-hours and 10 s of an H100.", "These runs were for 3 cuts of its faces together."]}}